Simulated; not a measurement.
{"formula": "Ir2AuSi4", "space_group": "R-3m", "property": "relaxed structure and formation energy", "method": {"name": "r²SCAN", "program": "dft", "known_error": "On alloys and other crystals with few anions or none in our tests, it missed measured formation enthalpies by 0.05 eV per atom and volumes by 1.5% on average. Its competing phases and elements may have used any of our builds. Put on one zero, their energies agreed within 0.13 meV per atom in nine of ten, but about one magnetic run in fifty ended in another state."}, "notes": ["The values with spin–orbit coupling rest on a further run, with no atom moved. All the others leave it out.", "The hull is built from a list of measured and predicted phases of these elements, in the same method. Most of those were relaxed by a learned potential and then loosely by DFT, which in a few left the potential's cell as it was.", "In our tests the cohesive energies of 22 transition metals missed by 0.4 eV per atom on average, and a compound carries its elements' errors in proportion.", "The states at the Fermi level are averaged over about 0.1 eV.", "A label such as Si1 counts that element's sites, in the structure's order.", "The formation energy is relative to fcc Ir, fcc Au and diamond Si.", "Our list of phases has no other structure of this formula, so none was compared."], "caution": "Some of these results are doubtful; see the notes after them.", "structure": {"cell": {"a": 3.856, "c": 26.177}, "sites": [["Ir", "6c", 0, 0, 0.1025], ["Au", "3a", 0, 0, 0], ["Si", "6c", 0, 0, 0.1948], ["Si", "6c", 0, 0, 0.3945]], "relaxed_in": "r²SCAN", "before_relaxation": {"source": "a guess, made by putting other elements into a known structure and scaling its cell", "space_group": "R-3m", "cell": {"a": 3.872, "c": 25.338}, "sites": [["Ir", "6c", 0, 0, 0.0985], ["Au", "3a", 0, 0, 0], ["Si", "6c", 0, 0, 0.1986], ["Si", "6c", 0, 0, 0.3886]]}}, "values": {"formation_energy_eV_per_atom": -0.381, "energy_above_hull_meV_per_atom": 130, "cohesive_energy_eV_per_atom": 5.57, "band_gap_eV": 0.0, "states_at_fermi_level_per_eV_per_atom": 0.34, "unenhanced_sommerfeld_coefficient_mJ_per_K2_per_mol_of_atoms": 0.8, "density_g_per_cm3": 10.25, "volume_Å3_per_atom": 16.05, "magnetic_order": "none", "formation_energy_with_spin_orbit_eV_per_atom": -0.378, "band_gap_with_spin_orbit_eV": 0.0, "states_at_fermi_level_with_spin_orbit_per_eV_per_atom": 0.34, "dimensions_of_bonding": 3, "is_polar": false, "nearest_neighbours_Å": {"Ir–Si": 2.41, "Ir–Au": 2.68}, "neighbours": {"Ir": "7 Si (1 at 2.41, 3 at 2.42 and 3 at 2.48 Å) and 1 Au at 2.68 Å", "Au": "2 Ir at 2.68 Å and 6 Si at 2.74 Å", "Si1": "4 Ir (1 at 2.41 and 3 at 2.42 Å) and 3 Si at 2.67 Å", "Si2": "3 Ir at 2.48 Å and 3 Au at 2.74 Å"}, "shortest_distances_of_other_pairs_Å": {"Ir–Ir": 3.86, "Au–Au": 3.86}, "lowest_mixture_of_other_formulas": [{"formula": "Ir3Si5", "space_group": "P2_1/c", "share_of_atoms": 0.762, "formation_energy_eV_per_atom": -0.666, "structure_is_from": "the Materials Project"}, {"formula": "Au4Si", "space_group": "I-42m", "share_of_atoms": 0.179, "formation_energy_eV_per_atom": -0.019, "structure_is_from": "OQMD"}, {"formula": "Si", "share_of_atoms": 0.059}], "energy_above_that_mixture_meV_per_atom": 130}, "notes_on_the_results": {"notes": ["DFT reaches this structure both by itself and after a learned potential has taken the relaxation's first steps. No distortion of lower symmetry was looked for, except any that an order of spins or orbitals brings, so the crystal may be unstable against one.", "In a separate calculation of its elastic constants at 0 K, a strain lowered the structure's energy, so it came out mechanically unstable. These values are for it undistorted.", "No lower state came from starting with parallel spins."]}, "run_times": {"relaxation_and_ground_state": ["The learned potential PET-MAD, first guess at the structure, which DFT may not use (7 atoms): 17 s on 4 vCPUs (AMD EPYC).", "r²SCAN single point, 6 runs (7 atoms): from 7 s (100 k-points, spin-polarised) to 13 s (968 k-points) on 4 vCPUs (AMD EPYC), summing to 58 s.", "r²SCAN relaxation, 2 runs (7 atoms): 11 s (196 k-points, 6 steps) and 19 s (432 k-points, 8 steps) on 4 vCPUs (AMD EPYC).", "r²SCAN single point with band energies (7 atoms, 400 k-points, bands at 276 k-points): 9 s on 16 vCPUs (AMD EPYC).", "r²SCAN single point with density of states (7 atoms, 200 k-points, 1,600-point k-mesh for the density of states): 10 s on 4 vCPUs (AMD EPYC).", "r²SCAN+SOC single point with density of states (7 atoms, 200 k-points, 1,600-point k-mesh for the density of states): 15 s on 16 vCPUs (AMD EPYC).", "Together these used 14 vCPU-minutes."]}}